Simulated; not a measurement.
{"material": "amorphous SiO₂/largely crystalline HfO₂ with an oxide layer of 50% Ga and 50% Sc, at 3.6×10¹⁴ cations/cm²", "family": "thinner and thicker dipole layers between amorphous silica and largely crystalline hafnia", "design": {"dopant": "Sc", "codopant": "Ga", "share": 50, "cations": 4}, "added_cations_1e14_per_cm2": {"Ga": 1.81, "Sc": 1.81}, "method": "Learned potentials made this structure. NEP89 quenched the two films, and PET-MAD relaxed them, and then, with every mass set to 25 u, melted the middle of the stack at 5000 K, held it at 3200 K for 4.5 ps, cooled it to 1400 K in 9 ps and then to 100 K, and relaxed it. r²SCAN at 500 eV (PAW, Γ point, dipole correction) then relaxed it for up to 12 steps, towards 0.12 eV/Å. Atoms tagged 0 stayed where the potentials put them, and those tagged 2 moved as one body. The undoped stacks' and crystalline oxides' values were calculated beforehand in the DFT code, with the same PAW files. A threshold shift is the vacuum step of a blank, which is the same stack with a layer of HfO₂, less this stack's. The blank's layer has as many cations as this one. What HSE06 adds to the blank is taken from a blank with eight. No cell was tested for whether bonds still join the silica to the hafnia.", "check_against_measurements": "At this dose the method failed its check. With La, Al and Y, mean shifts from the blank were 0.165 V off, where predicting no shift gives 0.166, though the three came out in the measured order. From the stack with no layer, which wasn't the check's zero, they were 0.05 V off. The measured values were interpolated or scaled from other doses, and the other elements and quantities are unchecked at this one. No measured shift was compared for Ga. Measured with Sc alone, in other stacks: −0.05 V for a whole film of its oxide, with fixed charge taken out (Adachi et al., ECS Transactions 11(4), 157, 2007).", "limits": "There is no silicon channel, gate metal or fixed charge, and the layer was put at the interface by hand. The potentials have no explicit long-range electrostatics. PET-MAD's energies favour large dipoles more than r²SCAN's do, so it probably exaggerates differences between layers. The slab's free faces can set its gap. The melt's height is fixed by an assumed volume for each oxide, which the added thickness mostly repeats.", "note": "This is one small glass. Its step scatters from glass to glass by 0.6 to 1.2 V, depending on the layer, so only the mean of many is a prediction. A state's shares are as the DFT code divides it among the atoms, and another division would give other shares.", "zero_of_the_shifts": "The blank only adds HfO₂ to HfO₂, which should shift nothing, yet its vacuum step lies 0.21 ± 0.05 V from that of the stack with no layer, for an unknown cause. So the zero of these shifts is unsure by about that much, and those from the blank were mostly more negative than the measured ones. This layer's mean shift is negative from the blank and positive from the stack with no layer, so the calculation doesn't show which way it moves a threshold.", "threshold_shift_of_all_cells_V": {"mean": -0.055, "standard_error": 0.077, "cells": 127, "mean_from_the_stack_with_no_layer": 0.153}, "r2SCAN": {"vacuum_step_hafnia_less_silica_eV": -2.358, "slab_gap_eV": 3.94, "highest_filled_state_shares": {"O": 0.95, "Si": 0.02, "Hf": 0.02, "Ga": 0.0, "Sc": 0.01}, "lowest_empty_state_shares": {"O": 0.38, "Si": 0.0, "Hf": 0.61, "Ga": 0.0, "Sc": 0.0}, "threshold_shift_V": 0.112, "largest_force_left_eV_per_angstrom": 0.071, "dopants": {"Ga": {"effective_coordination_number": 4.45, "oxygen_bond_angstrom": 1.885, "share_of_its_oxygens_on_Si": 0.0, "share_of_its_oxygens_on_Hf": 1.0}, "Sc": {"effective_coordination_number": 4.86, "oxygen_bond_angstrom": 2.031, "share_of_its_oxygens_on_Si": 0.3, "share_of_its_oxygens_on_Hf": 0.8}}, "Si_O_Si_bridges": 42, "oxygens_on_one_Si": 12, "O_O_bonds": 0}, "structure_from_the_learned_potentials": {"cell_angstrom": [10.5, 10.5, 28.0], "elements": "O O O O Si Si O Si Si Si Si O O Si O O O O Si O O O Si O O O Si Si O Si Si Si Si O O O O Si O O O Si O Si O O O O Si O O O O O O Si Si O Si O O O O O Si O O O O Si O O Hf O O O O O O O O O O O O O O Hf O Hf O Hf O O Hf O O O O O Hf Hf O Hf O O O O O Hf O Hf Hf Hf O Hf O Hf O Hf O O O O O O Hf Hf Hf O Hf O O O Hf Hf Hf O O O O Hf Hf O O O O O Ga Sc Ga O O Sc", "tags": "1110011010111111010010010010010001010111011110111000001101001110101001011121111211222112221122121211212122222221122212121212111222121121211211121111111111", "positions_angstrom": [[8.52, 0.94, 10.673], [0.232, 9.408, 15.194], [10.332, 6.785, 13.515], [1.158, 9.436, 7.48], [10.282, 9.322, 8.286], [6.599, 6.521, 12.709], [9.656, 1.18, 14.34], [3.871, 9.848, 6.794], [8.336, 2.149, 14.318], [7.702, 5.45, 6.746], [3.738, 0.26, 9.654], [3.968, 6.543, 11.016], [1.122, 5.458, 11.367], [10.029, 0.292, 15.602], [4.117, 5.07, 13.53], [8.248, 2.666, 12.804], [6.388, 6.367, 6.547], [0.356, 0.996, 11.728], [8.786, 3.986, 9.139], [4.925, 8.612, 6.624], [10.154, 4.79, 9.357], [4.45, 1.598, 9.116], [5.206, 7.167, 7.308], [9.285, 9.58, 12.352], [5.641, 7.363, 8.872], [8.546, 9.056, 5.706], [3.87, 6.499, 12.651], [4.771, 2.083, 7.603], [7.656, 3.997, 6.012], [1.113, 4.588, 9.992], [1.164, 9.407, 5.868], [3.706, 4.853, 8.203], [9.131, 0.048, 6.11], [4.907, 4.876, 9.295], [3.899, 6.18, 7.267], [6.185, 1.812, 11.4], [9.299, 10.493, 7.739], [7.744, 2.209, 11.334], [1.181, 2.989, 10.18], [5.194, 7.315, 13.132], [9.624, 7.906, 7.826], [9.765, 10.496, 11.111], [2.39, 6.97, 13.064], [7.891, 9.09, 12.982], [4.674, 10.175, 10.838], [0.422, 7.996, 5.46], [2.301, 0.621, 10.234], [6.419, 5.917, 11.199], [5.293, 6.243, 10.076], [3.931, 3.467, 7.371], [6.352, 2.299, 7.47], [4.395, 0.877, 6.56], [0.125, 0.099, 5.403], [2.744, 9.601, 5.61], [7.035, 1.306, 14.809], [1.636, 1.774, 11.136], [9.46, 7.758, 6.19], [2.564, 2.391, 12.251], [7.792, 2.586, 6.817], [8.871, 6.288, 5.97], [6.868, 5.544, 13.962], [6.083, 0.81, 16.966], [8.019, 3.516, 10.447], [8.246, 1.367, 5.827], [5.494, 0.466, 11.996], [8.867, 2.793, 8.028], [2.98, 2.286, 15.367], [2.251, 5.004, 8.902], [7.91, 5.144, 8.352], [1.087, 5.944, 12.936], [3.472, 9.816, 8.382], [10.311, 9.552, 9.894], [2.03, 2.341, 17.175], [8.404, 7.67, 16.891], [1.558, 9.45, 22.594], [0.357, 7.06, 16.622], [3.358, 9.478, 19.031], [6.602, 4.632, 17.006], [5.473, 3.11, 15.399], [6.8, 5.952, 22.597], [3.33, 0.454, 16.995], [3.863, 4.935, 16.706], [1.872, 7.7, 20.778], [9.616, 9.455, 22.545], [9.612, 5.959, 22.552], [5.859, 7.276, 16.649], [8.034, 8.918, 14.617], [5.653, 0.702, 22.166], [4.403, 4.209, 20.584], [8.245, 5.955, 21.075], [8.751, 0.151, 16.667], [4.829, 1.068, 15.148], [4.403, 0.702, 20.579], [7.128, 4.204, 20.781], [9.748, 7.716, 15.127], [7.127, 0.703, 20.781], [3.268, 5.919, 18.97], [4.359, 5.962, 22.542], [8.585, 5.851, 18.816], [8.534, 3.214, 15.531], [5.657, 4.204, 22.169], [6.768, 9.288, 16.407], [7.127, 7.704, 20.784], [4.776, 4.384, 18.5], [1.876, 0.702, 20.777], [9.655, 0.703, 20.591], [9.614, 2.453, 22.546], [6.802, 9.454, 22.597], [1.873, 4.206, 20.772], [2.991, 9.451, 21.061], [4.36, 9.454, 22.534], [9.809, 0.6, 18.464], [4.742, 0.686, 18.513], [0.41, 0.702, 22.172], [9.654, 4.206, 20.592], [5.652, 7.703, 22.17], [0.544, 1.032, 16.657], [0.411, 4.202, 22.173], [0.6, 9.403, 18.235], [0.408, 7.7, 22.176], [3.005, 7.802, 17.06], [1.557, 5.948, 22.595], [8.688, 9.433, 19.017], [1.557, 2.455, 22.588], [0.577, 2.305, 18.829], [1.066, 4.104, 17.045], [5.41, 5.05, 15.284], [2.993, 5.953, 21.064], [8.243, 9.454, 21.073], [4.36, 2.454, 22.533], [10.164, 4.115, 18.568], [6.801, 2.453, 22.593], [5.789, 9.32, 18.315], [5.77, 2.61, 18.538], [8.245, 2.453, 21.072], [9.879, 7.635, 18.437], [2.992, 2.455, 21.059], [5.804, 6.088, 18.956], [8.57, 2.518, 18.451], [9.655, 7.7, 20.591], [0.581, 5.943, 18.845], [4.56, 7.68, 18.42], [7.134, 2.582, 16.852], [4.402, 7.702, 20.581], [7.773, 7.574, 12.481], [6.67, 9.985, 12.51], [3.29, 2.52, 18.768], [1.283, 4.669, 13.887], [2.277, 9.429, 17.483], [2.78, 3.472, 13.779], [7.18, 6.309, 17.661], [5.265, 9.621, 15.279], [4.571, 0.902, 13.235], [2.009, 5.968, 17.316]]}, "structure_after_r2SCAN": {"cell_angstrom": [10.5, 10.5, 28.0], "elements": "O O O O Si Si O Si Si Si Si O O Si O O O O Si O O O Si O O O Si Si O Si Si Si Si O O O O Si O O O Si O Si O O O O Si O O O O O O Si Si O Si O O O O O Si O O O O Si O O Hf O O O O O O O O O O O O O O Hf O Hf O Hf O O Hf O O O O O Hf Hf O Hf O O O O O Hf O Hf Hf Hf O Hf O Hf O Hf O O O O O O Hf Hf Hf O Hf O O O Hf Hf Hf O O O O Hf Hf O O O O O Ga Sc Ga O O Sc", "tags": "1110011010111111010010010010010001010111011110111000001101001110101001011121111211222112221122121211212122222221122212121212111222121121211211121111111111", "positions_angstrom": [[8.638, 0.899, 10.624], [0.609, 9.319, 15.073], [10.543, 6.608, 13.52], [1.158, 9.436, 7.48], [10.282, 9.322, 8.286], [6.827, 6.433, 12.61], [10.09, 1.144, 14.292], [3.871, 9.848, 6.794], [8.735, 2.059, 14.243], [7.702, 5.45, 6.746], [3.854, 0.207, 9.663], [4.105, 6.478, 11.064], [1.283, 5.279, 11.418], [10.463, 0.214, 15.525], [4.39, 4.954, 13.548], [8.553, 2.58, 12.742], [6.388, 6.367, 6.547], [0.456, 1.021, 11.698], [8.786, 3.986, 9.139], [4.925, 8.612, 6.624], [10.185, 4.694, 9.456], [4.45, 1.598, 9.116], [5.206, 7.167, 7.308], [9.474, 9.565, 12.347], [5.641, 7.363, 8.872], [8.546, 9.056, 5.706], [4.094, 6.387, 12.692], [4.771, 2.083, 7.603], [7.656, 3.997, 6.012], [1.181, 4.486, 10.001], [1.164, 9.407, 5.868], [3.706, 4.853, 8.203], [9.131, 0.048, 6.11], [4.931, 4.862, 9.273], [3.899, 6.18, 7.267], [6.352, 1.736, 11.484], [9.299, 10.493, 7.739], [7.894, 2.16, 11.321], [1.372, 2.888, 10.095], [5.437, 7.204, 13.124], [9.624, 7.906, 7.826], [9.896, 10.488, 11.09], [2.605, 6.814, 13.13], [8.115, 8.978, 12.95], [4.899, 10.114, 10.762], [0.422, 7.996, 5.46], [2.46, 0.467, 10.379], [6.568, 5.882, 11.098], [5.373, 6.211, 10.05], [3.931, 3.467, 7.371], [6.352, 2.299, 7.47], [4.395, 0.877, 6.56], [0.125, 0.099, 5.403], [2.744, 9.601, 5.61], [7.464, 1.177, 14.756], [1.786, 1.716, 11.124], [9.46, 7.758, 6.19], [2.732, 2.349, 12.217], [7.792, 2.586, 6.817], [8.871, 6.288, 5.97], [7.147, 5.416, 13.822], [6.532, 0.676, 16.916], [8.013, 3.484, 10.435], [8.246, 1.367, 5.827], [5.692, 0.338, 11.978], [8.867, 2.793, 8.028], [3.377, 2.167, 15.342], [2.251, 5.004, 8.902], [7.91, 5.144, 8.352], [1.316, 5.775, 12.972], [3.472, 9.816, 8.382], [10.401, 9.532, 9.883], [2.484, 2.217, 17.158], [8.846, 7.542, 16.864], [2.087, 9.313, 22.551], [0.809, 6.969, 16.559], [3.842, 9.344, 18.986], [7.036, 4.506, 16.939], [5.885, 2.96, 15.376], [7.33, 5.815, 22.553], [3.791, 0.339, 16.966], [4.294, 4.794, 16.674], [2.402, 7.562, 20.734], [10.145, 9.318, 22.501], [10.142, 5.822, 22.508], [6.307, 7.148, 16.623], [8.354, 8.756, 14.571], [6.182, 0.565, 22.122], [4.932, 4.072, 20.541], [8.774, 5.818, 21.031], [9.202, 0.032, 16.602], [5.195, 0.941, 15.116], [4.932, 0.565, 20.536], [7.658, 4.067, 20.738], [10.125, 7.633, 15.106], [7.657, 0.566, 20.737], [3.758, 5.789, 18.924], [4.888, 5.825, 22.499], [9.07, 5.709, 18.757], [8.916, 3.146, 15.445], [6.186, 4.066, 22.125], [7.181, 9.177, 16.351], [7.656, 7.567, 20.74], [5.259, 4.256, 18.45], [2.405, 0.565, 20.734], [10.184, 0.566, 20.547], [10.144, 2.316, 22.502], [7.331, 9.317, 22.553], [2.403, 4.069, 20.728], [3.52, 9.314, 21.017], [4.889, 9.318, 22.49], [10.278, 0.48, 18.398], [5.227, 0.568, 18.474], [0.94, 0.564, 22.128], [10.183, 4.069, 20.548], [6.182, 7.566, 22.126], [0.989, 0.926, 16.592], [0.94, 4.065, 22.129], [1.087, 9.288, 18.164], [0.937, 7.564, 22.132], [3.484, 7.672, 17.02], [2.086, 5.811, 22.552], [9.194, 9.305, 18.971], [2.087, 2.318, 22.545], [1.058, 2.172, 18.796], [1.538, 3.981, 17.02], [5.802, 4.897, 15.226], [3.523, 5.816, 21.02], [8.772, 9.317, 21.03], [4.889, 2.317, 22.49], [10.642, 3.993, 18.522], [7.331, 2.316, 22.549], [6.261, 9.199, 18.292], [6.261, 2.483, 18.494], [8.774, 2.316, 21.028], [10.363, 7.516, 18.377], [3.521, 2.318, 21.015], [6.3, 5.951, 18.92], [9.058, 2.385, 18.378], [10.185, 7.563, 20.547], [1.064, 5.831, 18.793], [5.052, 7.543, 18.376], [7.578, 2.444, 16.78], [4.932, 7.565, 20.538], [8.0, 7.487, 12.384], [6.855, 9.844, 12.504], [3.782, 2.381, 18.736], [1.56, 4.526, 13.948], [2.768, 9.296, 17.438], [3.065, 3.347, 13.766], [7.649, 6.162, 17.605], [5.653, 9.496, 15.264], [4.774, 0.747, 13.238], [2.47, 5.85, 17.26]]}, "run_times": ["melt and quench of 2 cells with the learned potential PET-MAD, 64 runs (154 atoms): 1,962 to 5,348 s each on 4 vCPUs (AMD EPYC, Intel Xeon).", "r²SCAN relaxation, 128 runs (154 atoms): 89 to 797 s each on 16 vCPUs (AMD EPYC, Intel Xeon).", "HSE06 single point, 4 runs (154 atoms): 390 to 873 s each on 16 vCPUs (AMD EPYC, Intel Xeon)."]}